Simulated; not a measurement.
{"step": "chd* → cyclo[CH2CHCHCHCHCH]* + H*", "abbreviations": {"chd": "1,3-cyclohexadiene, C6H8"}, "face": "Mo(110)", "about": "Part of a network of reactions for the thermal atomic layer deposition of Mo on itself. The slab was cut from the crystal at rev-vdW-DF2's lattice (a = 3.149 Å), and is 6.7 Å thick, with its lowest 50% of atoms held. In rev-vdW-DF2's tests of this slab with Cl, CO and an adatom, a finer k-mesh than the energies' moved an energy of adsorption by up to 0.03 eV (1.5%), a wider cell (where the site was the same) by 0.02 eV (0.8%), and more held layers by 0.02 eV (0.9%), where the percentages are of those energies' mean size. ", "method": "Plane-wave PAW DFT in our DFT code. rev-vdW-DF2 made the structures and vibrations, from starts that learned potentials proposed, and r²SCAN+rVV10, optB88-vdW and RPBE are single points on those structures. optB88-vdW is close kin to rev-vdW-DF2, so their agreement shows little, and RPBE has no dispersion, so it binds large fragments too weakly. A star marks what is adsorbed. Each fragment is alone in its cell on a clean face, where a film that grows is crowded and rough. Energies are electronic, with no zero-point energy unless they say so. The slab is Mo64, with its lowest 32 atoms held, in a cell of 1.12 nm² by 25 Å, with a dipole correction. Its k-mesh is 2×2 shifted for structures and 3×3 for energies, which are extrapolated from a Gaussian smearing of 0.2 eV. Each energy had a search for lower electronic states. rev-vdW-DF2's also tested for a magnet, and the other methods have spin only where it found one. Wavenumbers are with the slab held still, so by the reduced mass the stretch of a bond to one of its atoms is too low, by up to about half where that atom is much the lighter. Reactants and products are each at their lowest found, and apart, from runs that aren't among those timed here. Free molecules and solids were relaxed in rev-vdW-DF2 too, in cells and meshes of their own, and each method has one cutoff for them and the slab. Atoms count as bonded within 1.22 times the sum of their covalent radii plus 0.1 Å, and hollows of different stacking aren't told apart.", "search": "The learned potential PET-MAD began 18 scans and 40 guesses with the bonds half made, and refined the lowest, which it also tried at 24 other places. Another learned potential climbed from 32 copies of the lowest tops. DFT tried 4 of the lowest paths, and a lower one may exist. Moves between sites and conformers are taken to be faster than the step. One calculator jumped between all these structures, which is the likely cause of any warning on its trajectory's energy.", "known_errors": ["Against 15 barriers of small molecules on Ru, Rh, Ir and NiAl, derived from measurements (three are those of functionals that match molecular beams, one of them RPBE), the mean absolute error was 0.41 eV (46% of the mean size) in rev-vdW-DF2, 0.50 (55%) in r²SCAN+rVV10, 0.35 (39%) in optB88-vdW and 0.16 (18%) in RPBE. On average rev-vdW-DF2 put the 7 from the gas 0.56 eV (77%) too low, the 5 splittings on the surface 0.29 eV (31%) too low and the 3 recombinations 0.28 eV (22%) too high. In rev-vdW-DF2, 29 differences between them of over 0.2 eV (0.87 on average) were 58% off, and 86% had the right sign. So rev-vdW-DF2 missed our pass mark (0.2 eV and 25%, with differences under 50% off and 85% right in sign). RPBE met it. Trends between faces are barely tested. No measured case had a halogen, a precursor or a large ligand, or was on Mo or a silicide.", "A random 162 steps were searched again on PET-MAD alone, about three times as hard and from another seed. In rev-vdW-DF2 its top was over 0.1 eV lower (about 14% of a typical barrier) in 24, and that much higher in 11. Only 10 of the lower ones were converged saddles that lead to the products, and those were at most 0.5 eV lower.", "As a test of the program alone, VASP made r²SCAN+rVV10 single points on the same structures for 1099 steps of smaller fragments without spin. Its barriers differed from our DFT code's by a mean 0.004 eV (0.6% of their mean size), and by at most 0.03."], "outcome": "The top is a saddle that was converged on DFT's forces, with a negative curvature along its mode. DFT relaxations from its two sides gave the structures before and after it. Those could stop at 0.05 eV/Å, so either may be a shelf and no true minimum.", "top_above_the_reactants_eV": {"rev-vdW-DF2": 0.24, "r²SCAN+rVV10": 0.27, "optB88-vdW": 0.27, "RPBE": 0.29, "range": "0.05 eV, 19% of their mean size (0.03 eV without RPBE)"}, "top_above_the_free_molecule_eV": {"rev-vdW-DF2": -2.43, "r²SCAN+rVV10": -2.77, "optB88-vdW": -2.18, "RPBE": -0.71, "range": "2.06 eV, 102% of their mean size (0.59 eV without RPBE)", "signs": "agree"}, "reaction_energy_eV": {"rev-vdW-DF2": -0.6, "r²SCAN+rVV10": -0.64, "optB88-vdW": -0.58, "RPBE": -0.53, "range": "0.11 eV, 19% of their mean size (0.06 eV without RPBE)", "signs": "agree"}, "rates": {"about": "By transition-state theory, at kT/h over the highest in free energy of the top and the two sides, with no tunnelling, diffusion or count of equivalent paths. Where two fragments meet, a constant is per site, and is to be multiplied by both coverages. The adsorbate's atoms vibrate harmonically on a rigid slab, with imaginary modes and those under 50 cm⁻¹ raised to that, which understates the entropy of what is loosely bound.", "°C": [200, 300, 400], "forward": {"rev-vdW-DF2_zero_point_change_to_the_top_eV": -0.13, "rev-vdW-DF2_prefactor_over_the_top_at_300_°C_per_s": "7.5e+12", "log10_rate_constant_per_s": {"rev-vdW-DF2": [11.7, 12.0, 12.2], "r²SCAN+rVV10": [11.3, 11.7, 11.9], "optB88-vdW": [11.3, 11.7, 11.9], "RPBE": [11.2, 11.5, 11.8], "range": [0.5, 0.5, 0.4], "range_without_RPBE": [0.4, 0.3, 0.3]}}, "backward": {"rev-vdW-DF2_zero_point_change_to_the_top_eV": 0.0, "rev-vdW-DF2_prefactor_over_the_top_at_300_°C_per_s": "1.1e+13", "log10_rate_constant_per_s": {"rev-vdW-DF2": [4.0, 5.7, 6.8], "r²SCAN+rVV10": [3.3, 5.1, 6.3], "optB88-vdW": [3.9, 5.5, 6.7], "RPBE": [4.3, 5.9, 7.0], "range": [1.0, 0.8, 0.7], "range_without_RPBE": [0.7, 0.6, 0.5]}}, "from_the_gas": {"about": "Of an ideal gas that is trapped at every collision, and then either leaves or takes this step, on 15 sites a nm².", "collisions_per_site_and_s_at_10_Pa": [9000.0, 8200.0, 7600.0], "log10_chance_per_collision": {"rev-vdW-DF2": [0.0, 0.0, 0.0], "r²SCAN+rVV10": [0.0, 0.0, 0.0], "optB88-vdW": [0.0, 0.0, 0.0], "RPBE": [0.0, 0.0, 0.0], "range": [0.0, 0.0, 0.0], "range_without_RPBE": [0.0, 0.0, 0.0]}}}, "in_rev-vdW-DF2": {"apart": {"chd*": "C to 2 Mo (×2); C to 1 Mo (×2); H to 1 Mo (×2); C to 3 Mo", "cyclo[CH2CHCHCHCHCH]*": "C to 2 Mo (×3); C to 1 Mo (×3); H to 1 Mo", "H*": "H to 3 Mo"}, "along_the_path": {"before": {"eV_against_the_top_on_the_structures_mesh": -0.25, "parting_C10–H12_Å": 1.14, "bonded": "C to 2 Mo (×2); C to 1 Mo; H to 1 Mo (×2); C to 3 Mo"}, "top": {"eV_against_the_top_on_the_structures_mesh": 0.0, "parting_C10–H12_Å": 1.52, "bonded": "C to 2 Mo (×3); C to 1 Mo (×2); H to 1 Mo"}, "after": {"eV_against_the_top_on_the_structures_mesh": -0.58, "parting_C10–H12_Å": 2.55, "bonded": "C to 2 Mo (×3); C to 1 Mo (×2); H to 3 Mo"}}, "at_the_top": {"bonds_to_the_slab_Å": {"C1–Mo(s)": [2.24, 2.56], "C3–Mo(s)": [2.17], "C5–Mo(s)": [2.39, 2.6], "C10–Mo(s)": [2.4], "H12–Mo(s)": [1.8], "C13–Mo(s)": [2.42, 2.46]}, "own_bonds_Å": {"C1–C3": 1.46, "C3–C5": 1.48, "C5–C7": 1.54, "C7–C10": 1.52, "C1–C13": 1.49, "C10–C13": 1.47}, "bader_charge_e": -1.18, "bader_charges_e": {"C1": -0.28, "C3": -0.22, "C5": -0.29, "C7": 0.06, "C10": -0.1, "C13": -0.28}, "work_function_eV": {"clean": 4.84, "with_it": 4.05}, "d_band_centre_of_the_bonded_atoms_when_clean_eV": -0.21, "largest_move_of_a_slab_atom_Å": 0.12, "wavenumbers_cm-1": "928i 91 123 168 222 292 301 384 452 474 495 575 612 723 754 779 811 869 888 902 931 994 1009 1043 1057 1079 1161 1188 1213 1276 1298 1304 1315 1419 1740 2717 2792 2880 2923 2942 2955 3020", "structure_Å": "C1 0.00 0.00 1.93; H2 0.46 -0.97 2.24; C3 0.77 1.22 2.13; H4 1.79 1.17 2.55; C5 -0.05 2.45 2.13; H6 0.55 3.34 2.40; C7 -1.33 2.33 2.97; H8 -1.05 2.12 4.02; H9 -1.88 3.29 2.97; C10 -2.22 1.21 2.46; H11 -3.07 0.96 3.11; H12 -3.07 2.11 1.58; C13 -1.49 0.05 1.93; H14 -1.96 -0.93 2.18; Mo(s) 0.97 -1.41 0.03; Mo(s) 0.09 1.24 0.07; Mo(s) -0.88 3.76 0.04; Mo(s) -2.68 1.13 0.11; Mo(s) -1.83 -1.43 -0.01"}}, "notes": ["No barrier was sought between the gas and its adsorbed state."], "run_times": ["a search for a fragment's poses with the learned potential PET-MAD (78 atoms): 209 s on 16 vCPUs (AMD EPYC).", "a search for a step's saddles with the learned potential PET-MAD (78 atoms): 297 s on 16 vCPUs (AMD EPYC).", "rev-vdW-DF2 search for a saddle and its ends in our DFT code, with the learned potential PET-MAD choosing the steps, 2 runs (78 atoms): 336 to 640 s each on 16 vCPUs (AMD EPYC).", "rev-vdW-DF2 relaxation of a slab in our DFT code (64 atoms): 29 s on 16 vCPUs (AMD EPYC).", "rev-vdW-DF2 single point on a slab in our DFT code, with a search for lower electronic states, 3 runs (64 to 78 atoms): 20 to 281 s each on 16 vCPUs (AMD EPYC).", "r²SCAN+rVV10 single point on a slab in our DFT code, with a search for lower electronic states, 2 runs (64 to 78 atoms): 138 to 166 s each on 16 vCPUs (AMD EPYC).", "optB88-vdW single point on a slab in our DFT code, with a search for lower electronic states, 2 runs (64 to 78 atoms): 41 to 53 s each on 16 vCPUs (AMD EPYC).", "RPBE single point on a slab in our DFT code, with a search for lower electronic states, 2 runs (64 to 78 atoms): 36 to 45 s each on 16 vCPUs (AMD EPYC).", "searches for saddles and their ends with a learned potential, and not DFT (78 atoms): 9 s on one shared H100.", "rev-vdW-DF2 force constants of an adsorbate by finite differences in our DFT code, 3 runs (78 atoms): 278 to 576 s each on 16 vCPUs (AMD EPYC)."]}